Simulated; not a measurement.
{"formula": "In3UBr6", "space_group": "P2_1/c", "property": "magnetic ground state among collinear orders", "method": {"name": "r²SCAN+U (U = 1 eV on uranium)", "program": "dft", "known_error": "On oxides and halides of Ce and uranium we have tested it on only two measured magnets, which are too few to give its error."}, "notes": ["The moments are spins alone, and a site's is that within a sphere whose radius is about 0.4 of its atom's shortest bond.", "The values with spin–orbit coupling rest on a further run, with no atom moved and the spins started along c. All the others leave it out. A small change in an actinide's spin doesn't show that the coupling matters little.", "The moments on uranium are the spins alone, without the orbital moment, which opposes the spin and is usually as large or larger. The real moments on uranium, and their order, may be quite different, or they may vanish.", "In our tests on UO₂, CeO₂ and CeF₃, the gap in r²SCAN+U was about 1 to 3 eV too narrow (against the measured gaps in Chen and Kaltsoyannis, J. Phys. Chem. C 126, 11426, 2022; Lukens et al., Chemical Science, 2023; and Itoh et al., Journal of Luminescence, 2009).", "With spin–orbit coupling a gap in r²SCAN+U is usually too narrow, so it needn't be nearer the real one than the gap without."], "caution": "Some of these results are doubtful; see the notes after them.", "structure": {"cell": {"a": 7.625, "b": 8.761, "c": 12.907, "beta": 120.62}, "sites": [["In", "2a", 0, 0, 0], ["In", "4e", 0.1958, 0.0851, 0.7301], ["U", "2d", 0.5, 0, 0.5], ["Br", "4e", 0.1308, 0.1606, 0.4557], ["Br", "4e", 0.2625, 0.7188, 0.4166], ["Br", "4e", 0.4184, 0.069, 0.2575]], "relaxed_in": "r²SCAN+U (U = 1 eV on uranium)", "starting_structure": "a calculated one from the Alexandria database"}, "values": {"magnetic_order": "ferromagnetic", "kind_of_order_is_decided_in_this_method": false, "net_moment_μB_per_formula_unit": 3.0, "magnetisation_T": 0.094, "site_moments_μB": {"U": 2.78}, "with_spin_orbit": {"sizes_of_spin_moments_μB": {"U": 2.67}, "net_spin_moment_μB_per_formula_unit": 2.9}, "without_it_on_the_same_k_points": {"sizes_of_spin_moments_μB": {"U": 2.78}, "net_spin_moment_μB_per_formula_unit": 3.0}, "list_of_orders": [{"order": "spins opposed in all of the U–U pairs at 7.63 Å and all at 7.80 Å", "energy_meV_per_magnetic_atom": -0.8}, {"order": "spins opposed in all of the U–U pairs at 7.63 Å and half at 7.80 Å", "energy_meV_per_magnetic_atom": -0.8}, {"order": "spins opposed in none of the U–U pairs at 7.63 Å and half at 7.80 Å", "energy_meV_per_magnetic_atom": -0.8}, {"order": "spins opposed in all of the U–U pairs at 7.63 Å and none at 7.80 Å", "energy_meV_per_magnetic_atom": -0.6}, {"order": "parallel spins", "energy_meV_per_magnetic_atom": 0}]}, "ground_state": {"method": "r²SCAN+U", "program": "dft", "energy_above_hull_meV_per_atom": 27}, "notes_on_the_results": {"notes": ["By their coarse meshes of k-points, the list's energies can be several meV off.", "The magnetic order is undecided, since the lowest states are too close to rank with confidence. One of them has opposed spins and no net moment, and the values are for another. The spins lie 7.6 Å or more apart and hardly couple, so they would be paramagnetic at all but the lowest temperatures.", "This is the lowest state found from seven collinear starts. The list's distances and energies, per U, are from rougher runs with fewer k-points, on the structure relaxed from parallel spins. With the full k-points, and relaxed only where that promised a gain, the best other state lies within 0.1 meV per U of it. The gap depends on the order: in r²SCAN+U and on the same k-points, another state, with opposed spins and no net moment, has a gap that is 0.08 eV wider. The list leaves out further states, from 0.0 up.", "The electrons with a U may settle in several states, and this is the lowest that a search found in this cell."]}}